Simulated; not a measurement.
{"formula": "Cs4La3BiS8", "space_group": "R-3m", "property": "electric field gradients and quadrupole couplings", "method": {"name": "r²SCAN+rVV10", "program": "dft", "known_error": "In our tests on 74 crystals, 83 quadrupole couplings of various elements lay typically 10% from the measured ones, and within 25% four times in five, though small ones can be far off."}, "notes": ["The gradients are for atoms at rest. Vzz is the tensor's principal value of largest size. A coupling is the size of eQVzz/h, for the isotope's tabulated quadrupole moment Q (Stone, IAEA, INDC(NDS)-0833, 2021, and for Bi arXiv:2503.19488). A site's number counts its element's sites in the structure's order. The gradients are calculated with harder PAW data than usual, which can change the gradients at elements other than Bi by about a tenth.", "Spin–orbit coupling is left out, which can move the gradients at and beside Bi. In our tests it moved some heavy elements' by next to nothing, and Bi's in Bi₂Se₃ by over half.", "The remaining notes are on the crystal's structure and ground state.", "Without spin–orbit coupling, the gap in r²SCAN+rVV10 of a compound of Pb, Bi or Po can be far wider than the real one, as it is in PbTe and Bi₂Te₃.", "With spin–orbit coupling a gap in r²SCAN+rVV10 is usually too narrow, so it needn't be nearer the real one than the gap without."], "structure": {"cell": {"a": 8.545, "c": 24.095}, "sites": [["Cs", "3a", 0, 0, 0], ["Cs", "9e", 0.5, 0, 0], ["La", "9d", 0.5, 0, 0.5], ["Bi", "3b", 0, 0, 0.5], ["S", "6c", 0, 0, 0.23], ["S", "18h", 0.1647, 0.8353, 0.5633]], "relaxed_in": "r²SCAN+rVV10", "starting_structure": "a calculated one from the Alexandria database"}, "values": {"sites": {"Cs1": {"Vzz_1e21_V_per_m2": -12.3, "asymmetry": 0.0, "isotope": "133Cs", "quadrupole_coupling_size_MHz": 1.02, "highest_NQR_line_MHz": 0.219}, "Cs2": {"Vzz_1e21_V_per_m2": -14.9, "asymmetry": 0.07, "isotope": "133Cs", "quadrupole_coupling_size_MHz": 1.24, "highest_NQR_line_MHz": 0.265}, "La": {"Vzz_1e21_V_per_m2": 6.91, "asymmetry": 0.07, "isotope": "139La", "quadrupole_coupling_size_MHz": 34.4, "highest_NQR_line_MHz": 7.38}, "Bi": {"Vzz_1e21_V_per_m2": -4.89, "asymmetry": 0.0, "Vzz_axis": "along c", "isotope": "209Bi", "quadrupole_coupling_size_MHz": 49.8, "highest_NQR_line_MHz": 8.31}, "S1": {"Vzz_1e21_V_per_m2": 0.42, "asymmetry": 0.0, "isotope": "33S", "quadrupole_coupling_size_MHz": 0.711, "highest_NQR_line_MHz": 0.356}, "S2": {"Vzz_1e21_V_per_m2": 6.58, "asymmetry": 0.03, "isotope": "33S", "quadrupole_coupling_size_MHz": 11.0, "highest_NQR_line_MHz": 5.52}}}, "ground_state": {"method": "r²SCAN+rVV10", "program": "dft", "energy_above_hull_meV_per_atom": 2, "magnetic_order": "none"}, "notes_on_the_results": {"notes": ["By Löwdin's projections, Bi's p orbital along the axis of Vzz holds 0.71 electrons, and the two across it 0.69 each on average. These counts move charge from anions to cations, so they compare only between sites with like neighbours, and to about 0.03 electron. In our tests an imbalance of under 0.2 electron followed the gradient poorly."]}, "run_times": {"this_property": ["r²SCAN+rVV10 single point with electric field gradients (16 atoms, 108 k-points, 800 eV cutoff): 47 s on 16 vCPUs (Intel Xeon).", "r²SCAN+rVV10 single point (16 atoms, 108 k-points): 14 s on 16 vCPUs (Intel Xeon).", "Together these used 16 vCPU-minutes."]}}